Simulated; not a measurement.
{"series": "A radical breaks one of a surface atom's bonds (the etchant: H; the surface: Si₀.₅Ge₀.₅(100)-(2×1), with one F on each dimer atom; the site: 1; the atom's end groups at first: F; the atom that the radical attacks: the reacting one; the kind of bond: one to the solid; the earlier steps' gas: F₂)", "what_changes": "the number of earlier steps on that atom, and where an atom has unlike bonds the one that breaks", "about": "These values are gathered from the members' own records, and the series may have further members that aren't given here. A pair of members is compared in the methods that have both. The methods disagree on it if two put it in opposite orders, each by more than any stated margin, and it's otherwise too close to tell if one is within that margin. Signs are counted likewise. A percentage is null where the mean size is within the margin. Agreement between methods doesn't show that they're right.", "quantities": [{"quantity": "the largest rise on the whole way from the reactants to the products, any desorption included, in eV", "methods_and_checks": ["Plane-wave PAW DFT on slabs in the DFT code, with no zero-point terms. A learned potential proposed the structures, r²SCAN+rVV10 converged them, and any other method is a single point on those. For five abstractions of H from silanes and germane by H or Br atoms in the gas, whose measured activation energies are 0.03 to 0.22 eV, r²SCAN+rVV10 and HSE06-D3(BJ) gave no barrier, and CCSD(T) on r²SCAN+rVV10's paths was 67% too low, so all missed our mark. The highest step of one atom's removal didn't predict the measured activation energies of eight whole etches of Si and SiO₂, and missed our mark. Three of those, all by halogens or their atoms, had a stage for which no path to a stable product was found, and the other five were off by 0.8 eV on average (about 80%). RPBE has no dispersion term, so can put a state that dispersion binds, as it does a large adsorbed molecule, far too high. The methods' agreement is therefore also counted without it. A value “on a cluster” is a hybrid's on the slab, corrected to the named method on a cluster that is cut from it, and so isn't independent of that hybrid's."], "members": [{"member": "0, (*Ge)₂(*SiF)GeF, bond to *Ge (a back bond)", "note": "No saddle was found. Its own record lists a doubt. Its path was found by leading the etchant in along one line, and a free one may react elsewhere first.", "r²SCAN+rVV10": 0.0}, {"member": "0, (*Ge)₂(*SiF)GeF, bond to *SiF (a dimer bond)", "note": "No saddle was found. Its own record lists a doubt. Its path was found by leading the etchant in along one line, and a free one may react elsewhere first.", "r²SCAN+rVV10": 0.0}, {"member": "1, (*Ge)₂GeF₂, bond to *Ge (a back bond)", "note": "No saddle was found. Its own record lists a doubt. Its path was found by leading the etchant in along one line, and a free one may react elsewhere first.", "r²SCAN+rVV10": 0.0}, {"member": "2, (*Ge)GeF₃, bond to *Ge (a back bond)", "note": "No saddle was found. Its own record lists a doubt. Earlier steps left its group in a pit, and the value includes the relief of any strain there. Its path was found by leading the etchant in along one line, and a free one may react elsewhere first.", "r²SCAN+rVV10": 0.7, "HSE06-D3(BJ)": 0.6, "rev-vdW-DF2": 0.51, "RPBE": 0.0, "ωB97M-V on a cluster": 0.64}]}, {"quantity": "the reaction energy, in eV", "methods_and_checks": ["Plane-wave PAW DFT on slabs in the DFT code, with no zero-point terms. A learned potential proposed the structures, r²SCAN+rVV10 converged them, and any other method is a single point on those. For five abstractions of H from silanes and germane by H or Br atoms in the gas, whose measured activation energies are 0.03 to 0.22 eV, r²SCAN+rVV10 and HSE06-D3(BJ) gave no barrier, and CCSD(T) on r²SCAN+rVV10's paths was 67% too low, so all missed our mark. The highest step of one atom's removal didn't predict the measured activation energies of eight whole etches of Si and SiO₂, and missed our mark. Three of those, all by halogens or their atoms, had a stage for which no path to a stable product was found, and the other five were off by 0.8 eV on average (about 80%). RPBE has no dispersion term, so can put a state that dispersion binds, as it does a large adsorbed molecule, far too high. The methods' agreement is therefore also counted without it. A value “on a cluster” is a hybrid's on the slab, corrected to the named method on a cluster that is cut from it, and so isn't independent of that hybrid's."], "members": [{"member": "0, (*Ge)₂(*SiF)GeF, bond to *Ge (a back bond)", "note": "Its own record lists a doubt. It's to the lowest product found. The path's own is -1.20 eV in r²SCAN+rVV10.", "r²SCAN+rVV10": -1.33, "HSE06-D3(BJ)": -1.15, "ωB97M-V on a cluster": -1.26}, {"member": "0, (*Ge)₂(*SiF)GeF, bond to *SiF (a dimer bond)", "note": "Its own record lists a doubt. It's to the lowest product found. The path's own is -1.32 eV in r²SCAN+rVV10.", "r²SCAN+rVV10": -1.46, "HSE06-D3(BJ)": -1.36, "rev-vdW-DF2": -1.48, "RPBE": -1.11, "ωB97M-V on a cluster": -1.39}, {"member": "1, (*Ge)₂GeF₂, bond to *Ge (a back bond)", "note": "Its own record lists a doubt.", "r²SCAN+rVV10": -1.4, "CCSD(T) on a cluster": -1.3, "HSE06-D3(BJ)": -1.27, "RPBE": -1.33, "ωB97M-V on a cluster": -1.4}, {"member": "2, (*Ge)GeF₃, bond to *Ge (a back bond)", "note": "Its own record lists a doubt. Earlier steps left its group in a pit, and the value includes the relief of any strain there.", "r²SCAN+rVV10": -1.07, "HSE06-D3(BJ)": -1.16, "rev-vdW-DF2": -1.39, "RPBE": -2.25}]}]}